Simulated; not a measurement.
{"formula": "Ga(NH3)3F3", "space_group": "P2_1/c", "property": "electric field gradients and quadrupole couplings", "method": {"name": "r²SCAN+rVV10", "program": "dft", "known_error": "In our tests on 74 crystals, 83 quadrupole couplings of various elements lay typically 10% from the measured ones, and within 25% four times in five, though small ones can be far off."}, "notes": ["The gradients are for atoms at rest. Vzz is the tensor's principal value of largest size. A coupling is the size of eQVzz/h, for the isotope's tabulated quadrupole moment Q (Stone, IAEA, INDC(NDS)-0833, 2021). A site's number counts its element's sites in the structure's order.", "Our tests had no ²H, and no ¹⁴N in a molecule. Where water or a CH₃, NH₃ or NH₄ group turns, a measured coupling is an average, and can be far smaller.", "The remaining notes are on the crystal's structure and ground state.", "In a crystal of molecules, the gap in r²SCAN+rVV10 was typically 35 to 45% narrower than by G₀W₀ in our tests."], "values": {"sites": {"Ga1": {"Vzz_1e21_V_per_m2": 5.74, "asymmetry": 0.02, "Vzz_axis": "towards a neighbouring F", "isotope": "69Ga", "quadrupole_coupling_size_MHz": 23.8, "highest_NQR_line_MHz": 11.9}, "Ga2": {"Vzz_1e21_V_per_m2": -4.91, "asymmetry": 0.56, "Vzz_axis": "towards a neighbouring N", "isotope": "69Ga", "quadrupole_coupling_size_MHz": 20.3, "highest_NQR_line_MHz": 10.7}, "N1": {"Vzz_1e21_V_per_m2": -4.41, "asymmetry": 0.09, "isotope": "14N", "quadrupole_coupling_size_MHz": 2.18, "highest_NQR_line_MHz": 1.68}, "N2": {"Vzz_1e21_V_per_m2": -4.32, "asymmetry": 0.17, "isotope": "14N", "quadrupole_coupling_size_MHz": 2.14, "highest_NQR_line_MHz": 1.69}, "N3": {"Vzz_1e21_V_per_m2": -4.35, "asymmetry": 0.17, "isotope": "14N", "quadrupole_coupling_size_MHz": 2.15, "highest_NQR_line_MHz": 1.7}, "H1": {"Vzz_1e21_V_per_m2": 3.06, "asymmetry": 0.06, "isotope": "2H", "quadrupole_coupling_size_MHz": 0.211, "highest_NQR_line_MHz": 0.162}, "H2": {"Vzz_1e21_V_per_m2": 3.27, "asymmetry": 0.07, "isotope": "2H", "quadrupole_coupling_size_MHz": 0.226, "highest_NQR_line_MHz": 0.173}, "H3": {"Vzz_1e21_V_per_m2": 3.25, "asymmetry": 0.07, "isotope": "2H", "quadrupole_coupling_size_MHz": 0.225, "highest_NQR_line_MHz": 0.173}, "H4": {"Vzz_1e21_V_per_m2": 3.06, "asymmetry": 0.07, "isotope": "2H", "quadrupole_coupling_size_MHz": 0.212, "highest_NQR_line_MHz": 0.163}, "H5": {"Vzz_1e21_V_per_m2": 2.99, "asymmetry": 0.07, "isotope": "2H", "quadrupole_coupling_size_MHz": 0.207, "highest_NQR_line_MHz": 0.159}, "H6": {"Vzz_1e21_V_per_m2": 3.0, "asymmetry": 0.07, "isotope": "2H", "quadrupole_coupling_size_MHz": 0.207, "highest_NQR_line_MHz": 0.159}, "H7": {"Vzz_1e21_V_per_m2": 3.28, "asymmetry": 0.06, "isotope": "2H", "quadrupole_coupling_size_MHz": 0.226, "highest_NQR_line_MHz": 0.173}, "H8": {"Vzz_1e21_V_per_m2": 3.19, "asymmetry": 0.06, "isotope": "2H", "quadrupole_coupling_size_MHz": 0.22, "highest_NQR_line_MHz": 0.168}, "H9": {"Vzz_1e21_V_per_m2": 3.35, "asymmetry": 0.06, "isotope": "2H", "quadrupole_coupling_size_MHz": 0.231, "highest_NQR_line_MHz": 0.177}, "F1": {"Vzz_1e21_V_per_m2": 7.19, "asymmetry": 0.11}, "F2": {"Vzz_1e21_V_per_m2": 7.89, "asymmetry": 0.22}, "F3": {"Vzz_1e21_V_per_m2": 7.32, "asymmetry": 0.09}}}, "structure": {"cell": {"a": 8.401, "b": 7.222, "c": 8.062, "beta": 90.67}, "sites": [["Ga", "2a", 0, 0, 0], ["Ga", "2d", 0.5, 0, 0.5], ["N", "4e", 0.0666, 0.2268, 0.5085], ["N", "4e", 0.2211, 0.5717, 0.4158], ["N", "4e", 0.4161, 0.5255, 0.7636], ["H", "4e", 0.0105, 0.1578, 0.6022], ["H", "4e", 0.0419, 0.1569, 0.401], ["H", "4e", 0.186, 0.2095, 0.5285], ["H", "4e", 0.2274, 0.5884, 0.2897], ["H", "4e", 0.2573, 0.6927, 0.4712], ["H", "4e", 0.2946, 0.541, 0.7632], ["H", "4e", 0.3021, 0.0283, 0.946], ["H", "4e", 0.4374, 0.0889, 0.1923], ["H", "4e", 0.4621, 0.6343, 0.699], ["F", "4e", 0.0778, 0.5293, 0.7251], ["F", "4e", 0.3017, 0.5912, 0.0778], ["F", "4e", 0.4204, 0.2502, 0.5036]], "relaxed_in": "r²SCAN+rVV10", "starting_structure": "a calculated one from the Materials Project"}, "ground_state": {"method": "r²SCAN+rVV10", "program": "dft", "energy_above_hull_meV_per_atom": 0, "magnetic_order": "none"}, "notes_on_the_results": {"notes": ["By Löwdin's projections, Ga1's p orbital along the axis of Vzz holds 0.32 electrons, and the two across it 0.45 each on average; Ga2's p orbital along the axis of Vzz holds 0.46 electrons, and the two across it 0.35 each on average. These counts move charge from anions to cations, so they compare only between sites with like neighbours, and to about 0.03 electron. In our tests an imbalance of under 0.2 electron followed the gradient poorly."]}, "run_times": {"this_property": ["r²SCAN+rVV10 single point with electric field gradients (64 atoms, 90 k-points): 22 s on 16 vCPUs (Intel Xeon).", "r²SCAN+rVV10 single point (64 atoms, 90 k-points): 23 s on 16 vCPUs (AMD EPYC).", "Together these used 12 vCPU-minutes."]}}